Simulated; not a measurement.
{"material": "amorphous SiO₂/largely crystalline HfO₂ with an oxide layer of 50% Lu and 50% Pa", "family": "dipole layers between amorphous silica and largely crystalline hafnia", "design": {"dopant": "Lu", "codopant": "Pa", "share": 50}, "added_cations_1e14_per_cm2": {"Lu": 3.63, "Pa": 3.63}, "method": "Learned potentials made this structure. NEP89 quenched the two films, and PET-MAD relaxed them, and then, with every mass set to 25 u, melted the middle of the stack at 5000 K, held it at 3200 K for 4.5 ps, cooled it to 1400 K in 9 ps and then to 100 K, and relaxed it. r²SCAN at 500 eV (PAW, Γ point, dipole correction) then relaxed it for up to 12 steps, towards 0.12 eV/Å. Atoms tagged 0 stayed where the potentials put them, and those tagged 2 moved as one body. The undoped stacks' and crystalline oxides' values were calculated beforehand in the DFT code, with the same PAW files. A threshold shift is the vacuum step of a blank, which is the same stack with a layer of HfO₂, less this stack's.", "check_against_measurements": "This method missed its check: for six elements, differences between mean shifts were 0.32 V off, where 0.25 was allowed and predicting no change gives 0.44. That supports a large change's direction, and not its size. The other quantities are unchecked. No measured shift was compared for Lu. No measured shift was compared for Pa.", "limits": "There is no silicon channel, gate metal or fixed charge, and the layer was put at the interface by hand. The potentials have no explicit long-range electrostatics. PET-MAD's energies favour large dipoles more than r²SCAN's do, so it probably exaggerates differences between layers. The slab's free faces can set its gap. The melt's height is fixed by an assumed volume for each oxide, which the added thickness mostly repeats.", "note": "This is one small glass. Its step scatters from glass to glass by 0.6 to 1.2 V, depending on the layer, so only the mean of many is a prediction. A state's shares are as the DFT code divides it among the atoms, and another division would give other shares.", "zero_of_the_shifts": "The blank only adds HfO₂ to HfO₂, which should shift nothing, yet its vacuum step lies 0.26 ± 0.05 V from that of the stack with no layer, for an unknown cause. So the zero of these shifts is unsure by about that much, and those from the blank were mostly more negative than the measured ones.", "threshold_shift_of_all_cells_V": {"mean": 0.011, "standard_error": 0.061, "cells": 128, "mean_from_the_stack_with_no_layer": 0.276}, "r2SCAN": {"vacuum_step_hafnia_less_silica_eV": -2.227, "slab_gap_eV": 2.204, "highest_filled_state_shares": {"O": 0.92, "Si": 0.04, "Hf": 0.0, "Lu": 0.04, "Pa": 0.0}, "lowest_empty_state_shares": {"O": 0.13, "Si": 0.0, "Hf": 0.0, "Lu": 0.0, "Pa": 0.86}, "threshold_shift_V": 0.727, "largest_force_left_eV_per_angstrom": 0.116, "dopants": {"Lu": {"effective_coordination_number": 5.31, "oxygen_bond_angstrom": 2.233, "share_of_its_oxygens_on_Si": 0.67, "share_of_its_oxygens_on_Hf": 0.33}, "Pa": {"effective_coordination_number": 5.36, "oxygen_bond_angstrom": 2.168, "share_of_its_oxygens_on_Si": 0.45, "share_of_its_oxygens_on_Hf": 0.41}}, "Si_O_Si_bridges": 38, "oxygens_on_one_Si": 20, "O_O_bonds": 0}, "structure_from_the_learned_potentials": {"cell_angstrom": [10.5, 10.5, 30.0], "elements": "O Si O O O O Si O O O Si O O O Si O O Si O Si O Si O O O Si O Si Si O Si Si O O O O Si O O O O O Si O O O O O Si Si Si Si O O O O O O O O Si O O Si Si Si O O Si O Si O O Hf O Hf Hf Hf Hf O Hf O Hf Hf O O Hf O Hf O Hf O Hf O O Hf O O O Hf O Hf O O O O O O O O O O Hf O O O O O O O O O O O Hf Hf Hf O Hf O O Hf O O O O Hf O Hf O Hf O O O O O Lu O O Pa O O Lu O O Pa O O O Pa Lu O O Lu O O Pa O", "tags": "010100001001101001000101011101000010001111011110110101011011111010010011112211221221121212112222111112212221122121222111122212211112121112222121111111111111111111111111", "positions_angstrom": [[2.121, 7.28, 5.491], [9.467, 9.121, 11.64], [10.264, 1.556, 8.226], [7.214, 1.443, 12.546], [2.691, 8.242, 7.98], [8.355, 8.876, 7.045], [4.831, 10.38, 6.374], [0.05, 10.174, 6.265], [5.858, 8.326, 11.199], [6.27, 8.581, 8.613], [0.687, 0.964, 7.002], [4.367, 5.41, 17.183], [1.346, 2.571, 10.237], [10.127, 7.461, 5.862], [1.666, 7.31, 11.609], [0.096, 8.623, 8.278], [5.405, 4.219, 6.64], [6.321, 5.401, 13.611], [1.073, 3.748, 7.83], [0.381, 2.865, 8.985], [3.674, 9.359, 5.796], [6.553, 1.567, 11.074], [3.021, 3.514, 5.968], [8.787, 8.243, 12.791], [0.8, 4.905, 5.507], [5.5, 4.489, 16.38], [2.693, 1.865, 18.574], [3.576, 9.141, 14.598], [0.868, 6.426, 6.074], [4.346, 9.359, 15.979], [1.425, 3.586, 6.255], [3.498, 0.993, 8.597], [4.831, 1.484, 5.9], [4.603, 10.494, 7.967], [8.409, 8.953, 10.392], [6.742, 6.724, 6.883], [9.913, 8.779, 6.815], [4.023, 2.496, 8.199], [3.258, 0.797, 10.174], [10.337, 4.371, 14.821], [7.666, 6.208, 13.912], [9.001, 3.315, 12.177], [6.857, 8.356, 7.127], [6.63, 3.909, 13.063], [9.931, 10.289, 14.886], [9.679, 3.751, 9.605], [5.116, 2.318, 11.252], [1.055, 6.288, 7.693], [1.074, 3.336, 14.729], [7.875, 2.778, 13.248], [1.317, 7.613, 8.583], [8.406, 7.61, 14.212], [0.813, 2.128, 5.852], [7.546, 8.63, 15.095], [2.126, 0.716, 7.745], [7.683, 5.193, 10.74], [1.224, 2.244, 13.518], [6.137, 9.443, 6.131], [6.476, 0.182, 10.278], [1.364, 7.013, 10.057], [4.766, 7.667, 12.191], [2.424, 4.268, 14.848], [1.329, 6.247, 12.72], [5.452, 5.758, 7.254], [6.774, 9.092, 10.091], [3.242, 7.932, 6.462], [4.287, 6.706, 6.647], [5.378, 6.111, 12.418], [4.372, 2.923, 6.656], [5.309, 5.519, 8.86], [8.516, 3.843, 10.699], [9.808, 7.374, 15.071], [4.257, 2.043, 20.68], [6.088, 3.163, 20.424], [2.568, 3.429, 22.488], [4.318, 4.843, 22.974], [4.287, 5.874, 19.244], [9.51, 3.235, 20.203], [4.318, 10.09, 22.988], [6.073, 5.955, 22.694], [6.044, 8.486, 20.385], [9.567, 3.425, 22.492], [0.818, 4.84, 22.974], [2.589, 8.399, 20.429], [2.63, 4.441, 18.896], [2.568, 0.703, 22.692], [9.678, 8.445, 20.401], [4.317, 8.716, 24.459], [1.015, 0.429, 18.941], [7.814, 3.467, 24.447], [2.738, 3.814, 16.907], [4.226, 4.568, 20.878], [9.569, 2.174, 24.076], [2.567, 8.677, 22.504], [4.315, 3.471, 24.445], [0.819, 10.088, 22.988], [3.054, 0.014, 13.77], [2.708, 9.828, 18.963], [9.617, 4.628, 18.566], [0.919, 5.899, 18.958], [9.589, 9.971, 19.06], [7.82, 4.841, 22.977], [0.818, 6.275, 24.505], [5.891, 9.788, 18.796], [4.319, 1.032, 24.504], [6.065, 3.43, 22.49], [6.066, 8.678, 22.504], [0.709, 10.063, 17.127], [7.919, 4.597, 20.74], [0.819, 1.03, 24.506], [0.821, 3.469, 24.445], [5.81, 7.22, 18.678], [2.569, 7.422, 24.083], [7.857, 7.312, 17.186], [7.824, 6.274, 24.508], [9.568, 0.698, 22.696], [6.07, 0.703, 22.694], [4.358, 7.323, 20.747], [5.984, 4.641, 19.1], [0.784, 4.554, 20.707], [0.726, 2.022, 20.267], [9.57, 5.953, 22.69], [9.566, 8.674, 22.503], [4.318, 6.276, 24.503], [7.751, 0.629, 19.08], [7.817, 10.088, 22.99], [6.069, 2.178, 24.075], [7.882, 7.367, 20.338], [2.495, 3.13, 20.404], [4.377, 9.87, 20.869], [0.902, 9.824, 20.788], [2.569, 2.179, 24.073], [7.812, 10.207, 17.184], [2.567, 5.955, 22.689], [1.391, 5.494, 16.983], [2.103, 8.392, 14.657], [4.323, 0.654, 19.231], [7.819, 1.029, 24.509], [9.57, 7.421, 24.083], [0.819, 8.716, 24.459], [6.07, 7.424, 24.085], [4.606, 3.128, 16.409], [7.814, 8.715, 24.461], [7.117, 4.442, 16.809], [5.454, 5.272, 14.942], [0.834, 7.275, 20.653], [9.123, 3.334, 16.488], [9.833, 0.135, 12.083], [1.068, 2.626, 16.234], [9.51, 8.979, 16.747], [7.861, 2.067, 20.621], [3.265, 7.714, 11.598], [6.168, 8.728, 16.805], [4.68, 8.353, 13.646], [0.626, 8.649, 11.775], [0.895, 10.446, 13.628], [6.024, 1.798, 18.859], [2.627, 7.042, 18.891], [3.435, 4.25, 11.322], [7.746, 5.913, 18.687], [1.186, 6.241, 14.837], [8.309, 2.541, 14.749], [9.976, 7.354, 18.554], [5.655, 4.57, 10.613], [7.701, 9.859, 20.8], [7.314, 2.746, 10.217], [2.941, 2.428, 11.554], [9.134, 2.067, 18.381]]}, "structure_after_r2SCAN": {"cell_angstrom": [10.5, 10.5, 30.0], "elements": "O Si O O O O Si O O O Si O O O Si O O Si O Si O Si O O O Si O Si Si O Si Si O O O O Si O O O O O Si O O O O O Si Si Si Si O O O O O O O O Si O O Si Si Si O O Si O Si O O Hf O Hf Hf Hf Hf O Hf O Hf Hf O O Hf O Hf O Hf O Hf O O Hf O O O Hf O Hf O O O O O O O O O O Hf O O O O O O O O O O O Hf Hf Hf O Hf O O Hf O O O O Hf O Hf O Hf O O O O O Lu O O Pa O O Lu O O Pa O O O Pa Lu O O Lu O O Pa O", "tags": "010100001001101001000101011101000010001111011110110101011011111010010011112211221221121212112222111112212221122121222111122212211112121112222121111111111111111111111111", "positions_angstrom": [[2.121, 7.28, 5.491], [9.445, 9.274, 11.457], [10.264, 1.556, 8.226], [7.128, 1.681, 12.557], [2.691, 8.242, 7.98], [8.355, 8.876, 7.045], [4.831, 10.38, 6.374], [0.05, 10.174, 6.265], [5.834, 8.591, 11.182], [6.27, 8.581, 8.613], [0.687, 0.964, 7.002], [4.145, 6.018, 17.004], [1.38, 2.54, 10.219], [10.127, 7.461, 5.862], [1.635, 7.546, 11.516], [0.096, 8.623, 8.278], [5.405, 4.219, 6.64], [6.193, 5.717, 13.528], [1.073, 3.748, 7.83], [0.381, 2.865, 8.985], [3.674, 9.359, 5.796], [6.597, 1.705, 11.016], [3.021, 3.514, 5.968], [8.81, 8.496, 12.708], [0.8, 4.905, 5.507], [5.282, 5.014, 16.317], [2.425, 2.601, 18.354], [3.406, 9.655, 14.248], [0.868, 6.426, 6.074], [4.137, 10.041, 15.61], [1.425, 3.586, 6.255], [3.498, 0.993, 8.597], [4.831, 1.484, 5.9], [4.603, 10.494, 7.967], [8.399, 9.001, 10.252], [6.742, 6.724, 6.883], [9.913, 8.779, 6.815], [4.023, 2.496, 8.199], [3.314, 0.796, 10.18], [10.167, 4.785, 14.626], [7.494, 6.588, 13.868], [8.936, 3.513, 12.204], [6.857, 8.356, 7.127], [6.544, 4.22, 12.989], [9.701, 10.641, 14.68], [9.741, 3.805, 9.638], [5.146, 2.433, 11.105], [1.055, 6.288, 7.693], [0.893, 3.708, 14.645], [7.748, 3.054, 13.23], [1.317, 7.613, 8.583], [8.233, 8.009, 14.124], [0.813, 2.128, 5.852], [7.328, 9.106, 14.858], [2.126, 0.716, 7.745], [7.705, 5.335, 10.667], [1.083, 2.502, 13.552], [6.137, 9.443, 6.131], [6.586, 0.329, 10.203], [1.303, 7.006, 10.052], [4.673, 7.923, 12.062], [2.229, 4.648, 14.802], [1.337, 6.598, 12.724], [5.452, 5.758, 7.254], [6.774, 9.22, 10.02], [3.242, 7.932, 6.462], [4.287, 6.706, 6.647], [5.282, 6.384, 12.308], [4.372, 2.923, 6.656], [5.309, 5.519, 8.86], [8.54, 3.991, 10.673], [9.58, 7.803, 15.079], [4.008, 2.75, 20.466], [5.848, 3.852, 20.238], [2.308, 4.156, 22.288], [4.059, 5.57, 22.774], [4.023, 6.575, 19.048], [9.284, 3.912, 20.057], [4.058, 10.817, 22.788], [5.813, 6.682, 22.494], [5.77, 9.19, 20.175], [9.307, 4.152, 22.292], [0.558, 5.567, 22.774], [2.317, 9.121, 20.218], [2.396, 5.144, 18.76], [2.308, 1.43, 22.492], [9.422, 9.102, 20.232], [4.057, 9.443, 24.26], [0.684, 1.154, 18.725], [7.554, 4.194, 24.247], [2.51, 4.302, 16.852], [3.978, 5.283, 20.696], [9.309, 2.901, 23.876], [2.308, 9.404, 22.304], [4.055, 4.198, 24.245], [0.559, 10.815, 22.788], [2.932, 0.433, 13.247], [2.414, 10.58, 18.78], [9.346, 5.255, 18.418], [0.666, 6.546, 18.797], [9.306, 10.566, 18.839], [7.56, 5.568, 22.778], [0.558, 7.002, 24.305], [5.597, 10.469, 18.554], [4.059, 1.759, 24.305], [5.805, 4.157, 22.29], [5.806, 9.405, 22.305], [0.436, 10.682, 16.952], [7.671, 5.296, 20.548], [0.559, 1.757, 24.306], [0.561, 4.196, 24.245], [5.571, 7.884, 18.5], [2.309, 8.148, 23.884], [7.591, 8.035, 17.057], [7.564, 7.001, 24.308], [9.308, 1.424, 22.497], [5.81, 1.43, 22.494], [4.081, 8.046, 20.536], [5.735, 5.338, 18.937], [0.53, 5.266, 20.541], [0.501, 2.729, 20.114], [9.31, 6.68, 22.49], [9.306, 9.401, 22.303], [4.058, 7.003, 24.304], [7.507, 1.294, 18.873], [7.557, 10.815, 22.79], [5.809, 2.905, 23.875], [7.602, 8.066, 20.168], [2.262, 3.83, 20.246], [4.127, 10.595, 20.659], [0.604, 10.537, 20.579], [2.309, 2.906, 23.874], [7.577, 10.845, 16.961], [2.307, 6.682, 22.489], [1.11, 6.025, 16.857], [1.869, 9.017, 14.415], [4.067, 1.356, 19.017], [7.559, 1.756, 24.31], [9.31, 8.148, 23.884], [0.559, 9.443, 24.26], [5.81, 8.151, 23.885], [4.409, 3.644, 16.473], [7.554, 9.442, 24.261], [6.909, 5.054, 16.726], [5.241, 5.582, 14.79], [0.586, 7.979, 20.481], [8.978, 3.916, 16.373], [9.737, 0.331, 11.842], [0.772, 3.144, 16.211], [9.253, 9.563, 16.625], [7.635, 2.762, 20.404], [3.214, 7.972, 11.388], [5.929, 9.42, 16.555], [4.465, 8.645, 13.495], [0.588, 8.876, 11.572], [0.671, 10.768, 13.439], [5.806, 2.472, 18.697], [2.344, 7.738, 18.692], [3.463, 4.28, 11.388], [7.498, 6.587, 18.538], [0.932, 6.649, 14.759], [8.102, 2.924, 14.769], [9.679, 7.953, 18.409], [5.66, 4.673, 10.633], [7.414, 10.581, 20.585], [7.382, 2.868, 10.189], [3.011, 2.438, 11.52], [9.037, 2.628, 18.239]]}, "run_times": ["melt and quench of 2 cells with the learned potential PET-MAD, 64 runs (168 atoms): 2,762 to 5,632 s each on 4 vCPUs (AMD EPYC, Intel Xeon).", "r²SCAN relaxation, 128 runs (168 atoms): 359 to 2,607 s each on 16 vCPUs (AMD EPYC, Intel Xeon).", "HSE06 single point, 4 runs (168 atoms): 468 to 1,078 s each on 16 vCPUs (AMD EPYC, Intel Xeon)."]}